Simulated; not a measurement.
{"material": "amorphous SiO₂/largely crystalline HfO₂ with an oxide layer of 75% Tl and 25% Sc", "family": "dipole layers between amorphous silica and largely crystalline hafnia", "design": {"dopant": "Sc", "codopant": "Tl", "share": 75}, "added_cations_1e14_per_cm2": {"Sc": 1.81, "Tl": 5.44}, "method": "Learned potentials made this structure. NEP89 quenched the two films, and PET-MAD relaxed them, and then, with every mass set to 25 u, melted the middle of the stack at 5000 K, held it at 3200 K for 4.5 ps, cooled it to 1400 K in 9 ps and then to 100 K, and relaxed it. r²SCAN at 500 eV (PAW, Γ point, dipole correction) then relaxed it for up to 12 steps, towards 0.12 eV/Å. Atoms tagged 0 stayed where the potentials put them, and those tagged 2 moved as one body. The undoped stacks' and crystalline oxides' values were calculated beforehand in the DFT code, with the same PAW files. A threshold shift is the vacuum step of a blank, which is the same stack with a layer of HfO₂, less this stack's.", "check_against_measurements": "This method missed its check: for six elements, differences between mean shifts were 0.32 V off, where 0.25 was allowed and predicting no change gives 0.44. That supports a large change's direction, and not its size. The other quantities are unchecked. Measured with Sc alone, in other stacks: −0.05 V for a whole film of its oxide, with fixed charge taken out (Adachi et al., ECS Transactions 11(4), 157, 2007). No measured shift was compared for Tl.", "limits": "There is no silicon channel, gate metal or fixed charge, and the layer was put at the interface by hand. The potentials have no explicit long-range electrostatics. PET-MAD's energies favour large dipoles more than r²SCAN's do, so it probably exaggerates differences between layers. The slab's free faces can set its gap. The melt's height is fixed by an assumed volume for each oxide, which the added thickness mostly repeats.", "note": "This is one small glass. Its step scatters from glass to glass by 0.6 to 1.2 V, depending on the layer, so only the mean of many is a prediction. A state's shares are as the DFT code divides it among the atoms, and another division would give other shares.", "zero_of_the_shifts": "The blank only adds HfO₂ to HfO₂, which should shift nothing, yet its vacuum step lies 0.26 ± 0.05 V from that of the stack with no layer, for an unknown cause. So the zero of these shifts is unsure by about that much, and those from the blank were mostly more negative than the measured ones.", "threshold_shift_of_all_cells_V": {"mean": -1.043, "standard_error": 0.072, "cells": 125, "mean_from_the_stack_with_no_layer": -0.776}, "r2SCAN": {"vacuum_step_hafnia_less_silica_eV": -1.424, "slab_gap_eV": 3.303, "highest_filled_state_shares": {"Si": 0.03, "O": 0.55, "Hf": 0.01, "Tl": 0.41, "Sc": 0.0}, "lowest_empty_state_shares": {"Si": 0.0, "O": 0.36, "Hf": 0.31, "Tl": 0.3, "Sc": 0.03}, "threshold_shift_V": 0.157, "largest_force_left_eV_per_angstrom": 0.645, "dopants": {"Sc": {"effective_coordination_number": 5.61, "oxygen_bond_angstrom": 2.123, "share_of_its_oxygens_on_Si": 0.25, "share_of_its_oxygens_on_Hf": 0.75}, "Tl": {"effective_coordination_number": 3.07, "oxygen_bond_angstrom": 2.62, "share_of_its_oxygens_on_Si": 0.64, "share_of_its_oxygens_on_Hf": 0.36}}, "Si_O_Si_bridges": 45, "oxygens_on_one_Si": 6, "O_O_bonds": 0}, "structure_from_the_learned_potentials": {"cell_angstrom": [10.5, 10.5, 29.0], "elements": "Si O Si O O O O O O Si O O Si O O O Si O O O Si O O O Si O O O O O Si O Si Si Si Si Si Si O O O O O Si Si O O O Si O O Si O Si Si O O Si O Si O O O O Si O O O O O Si O O O O Hf O O O O Hf O O Hf O Hf Hf O O O O O Hf O Hf O Hf O Hf Hf Hf O Hf O Hf O Hf O Hf O O Hf O O Hf O Hf O O O O O O Hf Hf Hf Hf O O O O Hf O O O O O O O O O Hf O O O Tl Tl O O Sc O O Tl Sc Tl Tl O Tl", "tags": "11010110011110111000000011111010111100011100100100101001100110111001000112222112122212121111211211121212221122211211221112111221122222221111221211111111111111", "positions_angstrom": [[2.595, 3.802, 13.343], [9.781, 3.239, 11.242], [9.562, 9.841, 6.442], [0.502, 5.142, 9.839], [8.583, 8.67, 5.834], [10.478, 0.748, 10.884], [0.636, 9.363, 12.457], [3.155, 3.699, 7.998], [9.185, 4.072, 5.738], [0.695, 3.859, 10.788], [1.6, 7.582, 9.309], [0.191, 7.032, 11.395], [8.088, 7.269, 9.297], [2.905, 9.26, 7.73], [4.048, 8.055, 9.898], [6.499, 3.56, 10.273], [2.692, 8.743, 9.264], [1.441, 1.63, 7.433], [7.373, 2.01, 5.917], [2.531, 6.176, 7.448], [7.741, 3.559, 6.369], [5.068, 5.57, 7.727], [2.299, 7.861, 5.507], [6.284, 1.317, 8.189], [0.169, 7.849, 12.768], [2.154, 9.933, 10.2], [9.646, 7.199, 8.918], [1.646, 4.124, 12.047], [8.482, 1.316, 12.596], [8.574, 0.166, 7.459], [7.807, 7.264, 12.29], [7.752, 3.458, 8.024], [2.788, 6.818, 13.732], [7.122, 2.475, 9.139], [6.798, 5.145, 10.679], [9.202, 1.691, 11.233], [7.122, 0.737, 6.932], [2.515, 6.272, 5.83], [0.587, 4.054, 7.453], [1.192, 7.212, 13.833], [5.465, 5.993, 11.023], [1.434, 2.827, 9.748], [2.121, 0.061, 5.529], [1.067, 1.28, 5.864], [4.028, 6.662, 10.783], [4.037, 5.784, 5.353], [10.129, 0.573, 5.53], [3.358, 5.501, 9.846], [3.575, 5.255, 8.282], [0.416, 9.106, 6.954], [7.507, 5.765, 9.372], [7.108, 8.424, 6.533], [2.854, 5.216, 14.1], [5.492, 5.781, 6.167], [1.964, 9.177, 6.404], [9.116, 7.668, 13.203], [6.536, 7.89, 13.007], [1.657, 3.068, 8.169], [7.347, 8.009, 8.093], [1.284, 10.489, 11.471], [7.926, 7.946, 10.768], [6.373, 9.893, 6.374], [3.207, 6.92, 12.127], [2.314, 0.91, 12.27], [0.373, 6.738, 9.848], [0.985, 2.749, 5.155], [1.237, 5.369, 5.282], [8.164, 1.594, 9.972], [6.233, 7.219, 5.901], [6.572, 4.59, 5.841], [0.334, 4.105, 5.852], [7.723, 5.603, 11.974], [5.809, 1.13, 17.9], [2.365, 8.135, 22.024], [0.602, 3.202, 23.839], [4.114, 7.021, 22.311], [5.86, 5.615, 21.825], [7.262, 9.036, 16.617], [2.186, 6.752, 18.09], [7.618, 0.395, 23.776], [2.629, 10.286, 16.663], [4.11, 3.206, 23.838], [0.609, 0.393, 23.782], [4.108, 1.77, 22.313], [3.979, 1.387, 16.235], [0.614, 7.019, 22.318], [9.339, 5.865, 19.736], [7.606, 3.204, 23.835], [7.683, 0.911, 15.795], [0.267, 9.61, 17.042], [0.661, 6.808, 20.185], [1.89, 2.824, 14.435], [9.357, 4.354, 23.412], [5.317, 3.719, 18.912], [4.037, 2.352, 18.176], [2.353, 0.358, 21.828], [9.356, 2.693, 19.545], [5.912, 6.617, 18.058], [6.214, 0.385, 19.664], [2.356, 4.353, 23.413], [0.702, 8.234, 18.516], [5.858, 2.886, 22.018], [7.314, 8.11, 18.381], [4.107, 5.645, 23.779], [0.604, 1.768, 22.31], [4.12, 8.454, 23.839], [5.999, 5.337, 19.643], [7.63, 1.762, 20.229], [5.859, 4.355, 23.407], [7.614, 8.454, 23.837], [5.865, 8.138, 22.016], [5.825, 0.086, 16.024], [0.579, 1.781, 20.234], [9.357, 5.614, 21.832], [2.213, 5.4, 19.564], [5.628, 8.976, 19.25], [9.367, 9.606, 23.408], [9.368, 8.136, 22.024], [9.424, 1.832, 17.834], [0.471, 9.533, 19.914], [8.012, 9.995, 18.891], [0.619, 8.451, 23.845], [0.173, 4.376, 19.393], [1.935, 0.332, 19.793], [8.889, 0.075, 17.122], [7.61, 1.77, 22.306], [5.867, 9.603, 23.408], [2.214, 1.258, 18.027], [4.096, 1.283, 19.994], [5.862, 0.362, 21.825], [7.605, 5.647, 23.785], [7.614, 7.021, 22.312], [4.111, 0.395, 23.781], [2.355, 2.882, 22.027], [9.363, 0.361, 21.821], [2.35, 5.61, 21.829], [9.305, 7.282, 18.253], [7.544, 6.876, 20.189], [2.606, 9.218, 18.593], [4.385, 9.242, 16.746], [0.608, 5.643, 23.79], [2.366, 9.604, 23.413], [4.082, 6.364, 20.014], [9.356, 2.888, 22.019], [8.008, 4.382, 19.45], [7.066, 2.748, 13.98], [1.073, 4.326, 16.308], [2.099, 10.449, 14.846], [5.271, 0.417, 14.162], [4.139, 7.84, 18.281], [3.723, 7.609, 14.706], [2.77, 3.939, 18.381], [10.418, 1.12, 14.432], [3.382, 1.253, 14.034], [3.958, 1.962, 10.652], [6.119, 10.038, 11.972], [3.956, 3.024, 12.954], [5.832, 6.568, 14.931]]}, "structure_after_r2SCAN": {"cell_angstrom": [10.5, 10.5, 29.0], "elements": "Si O Si O O O O O O Si O O Si O O O Si O O O Si O O O Si O O O O O Si O Si Si Si Si Si Si O O O O O Si Si O O O Si O O Si O Si Si O O Si O Si O O O O Si O O O O O Si O O O O Hf O O O O Hf O O Hf O Hf Hf O O O O O Hf O Hf O Hf O Hf Hf Hf O Hf O Hf O Hf O Hf O O Hf O O Hf O Hf O O O O O O Hf Hf Hf Hf O O O O Hf O O O O O O O O O Hf O O O Tl Tl O O Sc O O Tl Sc Tl Tl O Tl", "tags": "11010110011110111000000011111010111100011100100100101001100110111001000112222112122212121111211211121212221122211211221112111221122222221111221211111111111111", "positions_angstrom": [[2.371, 3.951, 13.444], [9.818, 3.225, 11.225], [9.562, 9.841, 6.442], [0.486, 5.132, 9.755], [8.583, 8.67, 5.834], [10.382, 0.718, 10.729], [0.487, 9.268, 12.263], [3.155, 3.699, 7.998], [9.185, 4.072, 5.738], [0.703, 3.889, 10.764], [1.563, 7.619, 9.38], [0.212, 6.809, 11.495], [8.025, 7.304, 9.362], [2.905, 9.26, 7.73], [4.035, 8.06, 9.859], [6.392, 3.589, 10.22], [2.668, 8.77, 9.272], [1.441, 1.63, 7.433], [7.373, 2.01, 5.917], [2.531, 6.176, 7.448], [7.741, 3.559, 6.369], [5.068, 5.57, 7.727], [2.299, 7.861, 5.507], [6.284, 1.317, 8.189], [0.132, 7.792, 12.762], [2.174, 9.978, 10.23], [9.603, 7.283, 9.063], [1.634, 4.259, 12.025], [8.565, 1.34, 12.655], [8.574, 0.166, 7.459], [7.755, 7.169, 12.36], [7.752, 3.458, 8.024], [2.811, 6.936, 13.681], [7.077, 2.495, 9.136], [6.747, 5.146, 10.664], [9.188, 1.698, 11.24], [7.122, 0.737, 6.932], [2.515, 6.272, 5.83], [0.587, 4.054, 7.453], [1.224, 7.348, 13.875], [5.43, 6.022, 11.034], [1.475, 2.84, 9.761], [2.121, 0.061, 5.529], [1.067, 1.28, 5.864], [3.996, 6.674, 10.745], [4.037, 5.784, 5.353], [10.129, 0.573, 5.53], [3.336, 5.5, 9.84], [3.575, 5.255, 8.282], [0.416, 9.106, 6.954], [7.471, 5.785, 9.376], [7.108, 8.424, 6.533], [2.85, 5.358, 14.125], [5.492, 5.781, 6.167], [1.964, 9.177, 6.404], [9.101, 7.56, 13.226], [6.529, 7.652, 13.249], [1.657, 3.068, 8.169], [7.347, 8.009, 8.093], [1.134, 10.473, 11.421], [7.786, 7.914, 10.861], [6.373, 9.893, 6.374], [3.148, 6.977, 12.064], [2.026, 0.9, 12.366], [0.354, 6.726, 9.903], [0.985, 2.749, 5.155], [1.237, 5.369, 5.282], [8.068, 1.643, 10.049], [6.233, 7.219, 5.901], [6.572, 4.59, 5.841], [0.334, 4.105, 5.852], [7.68, 5.525, 11.973], [4.629, 1.242, 18.294], [1.171, 8.242, 22.413], [-0.592, 3.309, 24.228], [2.92, 7.128, 22.7], [4.666, 5.722, 22.214], [6.043, 9.04, 16.97], [1.011, 6.891, 18.452], [6.424, 0.502, 24.165], [1.394, 10.466, 16.96], [2.916, 3.313, 24.227], [-0.586, 0.5, 24.171], [2.914, 1.877, 22.702], [2.845, 1.475, 16.601], [-0.58, 7.126, 22.707], [8.161, 6.01, 20.118], [6.412, 3.311, 24.224], [6.556, 0.94, 16.191], [-0.856, 9.752, 17.377], [-0.519, 6.963, 20.563], [1.383, 3.167, 14.467], [8.162, 4.461, 23.802], [4.143, 3.827, 19.329], [2.867, 2.472, 18.541], [1.158, 0.465, 22.217], [8.174, 2.842, 19.95], [4.705, 6.736, 18.445], [5.031, 0.509, 20.055], [1.162, 4.46, 23.802], [-0.459, 8.38, 18.898], [4.664, 2.993, 22.407], [6.117, 8.215, 18.774], [2.912, 5.752, 24.168], [-0.59, 1.875, 22.7], [2.926, 8.56, 24.228], [4.8, 5.463, 20.03], [6.453, 1.876, 20.618], [4.665, 4.462, 23.796], [6.42, 8.561, 24.226], [4.67, 8.245, 22.405], [4.666, 0.104, 16.47], [-0.603, 1.924, 20.627], [8.163, 5.721, 22.221], [1.02, 5.52, 19.919], [4.419, 9.115, 19.608], [8.173, 9.713, 23.798], [8.173, 8.243, 22.413], [8.244, 1.939, 18.266], [-0.725, 9.7, 20.263], [6.799, 10.111, 19.239], [-0.575, 8.558, 24.234], [-0.999, 4.527, 19.786], [0.759, 0.488, 20.162], [7.763, 0.204, 17.529], [6.415, 1.877, 22.696], [4.673, 9.71, 23.797], [1.039, 1.414, 18.385], [2.902, 1.428, 20.377], [4.667, 0.468, 22.214], [6.411, 5.754, 24.174], [6.42, 7.128, 22.701], [2.916, 0.502, 24.17], [1.161, 2.989, 22.416], [8.168, 0.468, 22.21], [1.156, 5.717, 22.218], [8.124, 7.449, 18.648], [6.35, 7.006, 20.575], [1.427, 9.382, 18.971], [3.071, 9.29, 17.025], [-0.586, 5.75, 24.179], [1.171, 9.711, 23.802], [2.881, 6.489, 20.408], [8.162, 2.995, 22.408], [6.827, 4.526, 19.837], [6.125, 2.382, 13.885], [0.443, 4.697, 16.286], [0.986, 10.701, 15.095], [4.299, 0.413, 14.598], [2.94, 7.986, 18.654], [3.858, 7.79, 14.48], [1.629, 4.102, 18.716], [9.453, 1.808, 14.851], [2.499, 1.329, 14.302], [3.868, 1.921, 10.931], [5.06, 9.449, 12.577], [3.62, 2.948, 13.276], [5.762, 6.582, 15.255]]}, "run_times": ["melt and quench of 2 cells with the learned potential PET-MAD, 64 runs (158 atoms): 2,250 to 5,019 s each on 4 vCPUs (AMD EPYC, Intel Xeon).", "r²SCAN relaxation, 125 runs (158 atoms): 89 to 966 s each on 16 vCPUs (AMD EPYC, Intel Xeon).", "HSE06 single point, 4 runs (158 atoms): 521 to 695 s each on 16 vCPUs (AMD EPYC, Intel Xeon)."]}